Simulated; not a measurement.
{"formula": "Re2O4Cl5", "space_group": "P1", "property": "orbital make-up of the electronic states", "method": {"name": "r²SCAN+rVV10, with Löwdin's projections of the states", "program": "our DFT code", "known_error": "In our tests on 61 crystals, our DFT code and VASP agreed within 0.05 eV on a centre and 1 point on a share nine times in ten, but another choice of orbitals often changes a share by 10 to 60% of itself, and typically moves a centre by 0.1 eV, or by 0.3 for an early metal's d and 0.7 for a metal's p."}, "notes": ["Our DFT code projects the states on free atoms' orbitals, made orthogonal by Löwdin's method, and our own script averages over energy, so counts and shares are approximate.", "A shell's centre is the mean energy of the middle 80% of its filled states, over all its element's atoms, and its marks are the means around their 10% and 90% points. Its count includes its share of the bonds, so a formally empty shell has one too.", "What a shell has below the lowest energy that is counted, as in the 2s bands of N, O and F, is left out, so its count can be short.", "Energies are from the valence-band top, and states are counted down to −12 eV. A shell may have gaps between its marks, so its centre is a mean and needn't be a level. Weight in a distant band can pull a mark far out, and the centre too.", "The shares of the highest filled and the lowest empty state are means over any states that are degenerate with them. Those within 0.3 eV can differ, since a flatter band nearby can outweigh that state.", "The rest of the states lies in shells that aren't named, such as most elements' outer s, or in no orbital, as between the atoms. Most metals' empty p shells aren't projected on, so their neighbours' counts and shares take in part of that weight.", "These states are calculated without spin–orbit coupling, which would split Re 5d.", "The remaining notes are on the crystal's structure and ground state.", "r²SCAN+rVV10 can choose the wrong magnetic order, or give one to a crystal that really has none."], "caution": "The crystal's structure or ground state is in some doubt; see the notes after the results.", "values": {"filled_shells": {"Re 5d": {"electrons_per_atom": 4.2, "centre_eV": -5.52, "lower_mark_eV": -6.5, "upper_mark_eV": -2.9}, "O 2p": {"electrons_per_atom": 4.5, "centre_eV": -4.29, "lower_mark_eV": -6.4, "upper_mark_eV": -2.2}, "Cl 3p": {"electrons_per_atom": 5.3, "centre_eV": -2.68, "lower_mark_eV": -5.2, "upper_mark_eV": -1.2}}, "shares_within_0.3_eV_of_the_valence_band_top_percent": {"Cl 3p": 50, "Re 5d": 48, "O 2p": 1, "the rest": 2}, "shares_within_0.3_eV_of_the_conduction_band_bottom_percent": {"Re 5d": 63, "Cl 3p": 34, "O 2p": 1, "the rest": 2}, "shares_of_the_highest_filled_state_percent": {"Cl 3p": 51, "Re 5d": 46, "O 2p": 1, "the rest": 1}, "shares_of_the_lowest_empty_state_percent": {"Re 5d": 64, "Cl 3p": 32, "the rest": 3}, "other_spins_edge_below_the_valence_band_top_eV": 0.8, "other_spins_edge_above_the_conduction_band_bottom_eV": 0.48, "top_and_bottom_have_opposite_spins": true}, "structure": {"cell": {"a": 5.776, "b": 5.838, "c": 7.603, "alpha": 70.55, "beta": 80.14, "gamma": 86.19}, "sites": [["Re", "1a", 0, 0, 0], ["Re", "1a", 0.3357, 0.4797, 0.5611], ["O", "1a", 0.0886, 0.5588, 0.4629], ["O", "1a", 0.2623, 0.299, 0.7935], ["O", "1a", 0.4683, 0.7333, 0.5523], ["O", "1a", 0.814, 0.7908, 0.1465], ["Cl", "1a", 0.1292, 0.1473, 0.209], ["Cl", "1a", 0.3409, 0.7778, 0.9923], ["Cl", "1a", 0.5779, 0.2847, 0.4046], ["Cl", "1a", 0.7539, 0.3314, 0.9267], ["Cl", "1a", 0.9595, 0.9533, 0.7173]], "relaxed_in": "r²SCAN+rVV10", "starting_structure": "a calculated one from the Materials Project"}, "ground_state": {"method": "r²SCAN+rVV10", "program": "our DFT code", "energy_above_hull_meV_per_atom": 6, "magnetic_order": "ferromagnetic", "kind_of_order_is_decided_in_this_method": false}, "notes_on_the_results": {"notes": ["The remaining notes are on the crystal's structure and ground state.", "The magnetic order is undecided, since the lowest states are too close to rank with confidence.", "The gap depends on the order: in r²SCAN+rVV10 and on the same k-points, another state, with opposed spins and no net moment, has a gap that is 0.06 eV wider.", "Where a spin is spread over several atoms, as here, the gap in r²SCAN+rVV10 was typically about half of HSE06's in our tests."]}, "run_times": {"this_property": ["Our DFT code, r²SCAN+rVV10 single point with density of states (11 atoms, 100 k-points, 800-point k-mesh for the density of states, spin-polarised): 1.8 min on 16 vCPUs (AMD EPYC)."]}}